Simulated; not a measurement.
{"layers_of": "tmm", "formula": "C4H6", "series": "Only the coverage changes.", "abbreviations": {"tmm": "trimethylenemethane, C4H6"}, "face": "Ru(0001)", "about": "Part of a network of reactions for the thermal atomic layer deposition of Ru on itself. The slab was cut from the crystal at rev-vdW-DF2's lattice (a = 2.711, c = 4.276 Å), and is 6.4 Å thick, with its lowest 50% of atoms held. In rev-vdW-DF2's tests of this slab with Cl, CO and an adatom, a finer k-mesh than the energies' moved an energy of adsorption by up to 0.01 eV (0.5%), a wider cell (where the site was the same) by 0.01 eV (0.6%), and more held layers by 0.07 eV (3.3%), where the percentages are of those energies' mean size.", "method": "Plane-wave PAW DFT in our DFT code. rev-vdW-DF2 made the structures and vibrations, from starts that learned potentials proposed, and r²SCAN+rVV10, optB88-vdW and RPBE are single points on those structures. optB88-vdW is close kin to rev-vdW-DF2, so their agreement shows little. RPBE has no dispersion, so it binds large fragments too weakly, to the slab and to each other. A star marks what is adsorbed. Energies are electronic, with no zero-point energy unless they say so. PET-MAD ran with D3 dispersion. The slab is Ru64, with its lowest 32 atoms held, in a cell of 1.02 nm² by 25 Å, with a dipole correction. Its k-mesh is 2×2 shifted for structures and 3×3 shifted for energies, which are extrapolated from a Gaussian smearing of 0.2 eV. Each energy had a search for lower electronic states. rev-vdW-DF2's also tested for a magnet, and the other methods have spin only where it found one. Each layer is the lowest that was found with every copy whole and touching the slab, and with no atom of the slab over about 1.8 Å from its site. It has to repeat with the cell, so an order that doesn't fit is missed. Copies may not come within bonding distance, of about 1.25 single bonds, except by metal, Si or B atoms, or as bare P. Nothing here tests a layer against breaking up, or against a compound of the film.", "known_errors": ["Against 9 binding energies of H, O and small molecules on Ru, Rh and Ir, derived from measurements, the mean absolute error was 0.33 eV (29% of the mean size) in rev-vdW-DF2, 0.49 (43%) in r²SCAN+rVV10, 0.33 (29%) in optB88-vdW and 0.29 (25%) in RPBE. In rev-vdW-DF2, all of them were too strong. RPBE's error is mostly that of NH₃ and two alkanes, which it binds too weakly or not at all. In rev-vdW-DF2, 7 differences between them of over 0.2 eV (0.61 on average) were 25% off, and 100% had the right sign. So rev-vdW-DF2 missed our pass mark (0.2 eV and 25%, with differences under 50% off and 85% right in sign). Trends between faces are barely tested. No measured case had a halogen, a precursor or a large ligand, or was on Mo or a compound.", "Against the 7 densest layers seen in vacuum on Ru and Rh, the mean absolute error was 0.10 of a layer (17% of the mean size) in rev-vdW-DF2, 0.14 (23%) in r²SCAN+rVV10, 0.10 (17%) in optB88-vdW and 0.08 (14%) in RPBE. Ours end where one more molecule binds by under 30 kT, partly at assumed temperatures, and Cl's and Br's were 56% and 31% too dense in rev-vdW-DF2, though slow sticking may limit the measured ones. Against 2 measured falls of binding with coverage on Ru, the mean absolute error was 0.18 eV (41% of the mean size) in rev-vdW-DF2, 0.15 (34%) in r²SCAN+rVV10, 0.18 (40%) in optB88-vdW and 0.07 (16%) in RPBE. So rev-vdW-DF2 met our pass mark (20% in the layers, and 0.2 eV and 50% in the falls). No measured case was of a large ligand, or on Mo or a compound.", "For 42 random fragments and faces, a search twice as long from another seed differed by 0.010 eV a copy on average over 216 counts (4% of their mean change with coverage), and 0.24 at worst, where no atom of the slab had moved by over 0.8 Å. Where one had, it was 0.037 eV a copy on average over 69 counts (11% of their mean change with coverage), and 0.23 at worst.", "In 54 random cases with no spin in the narrower cells, VASP's r²SCAN+rVV10 gave the changes in a copy's mean energy with coverage within 0.011 eV of this program's on average (2.4% of their mean size), and 0.05 eV at worst."], "search": "At each count the learned potential PET-MAD began 80 to 128 relaxations, of ordered and random arrangements and of changes to the lowest. Another learned potential also ranked the lowest, with short anneals. DFT relaxed up to 4 of each count, and a lower one may exist.", "reaction": "4 CH4(g) → tmm* + 5 H2(g)", "how_to_read": "A further copy's energy is the mean for those added since the row before. Structures have z from the clean slab's highest atom, and leave out H. Distances between copies leave out H.", "clean_face_in_rev-vdW-DF2": {"sides_Å": [[10.84, 0.0], [-5.42, 9.39]], "repeats_of_its_smallest_cell": 16, "work_function_eV": 5.3, "highest_atoms_Å": "Ru 0.01 1.56 -2.06; Ru -1.35 3.91 -2.06; Ru -2.70 6.26 -2.06; Ru -4.06 8.60 -2.06; Ru 2.72 1.56 -2.06; Ru 1.36 3.91 -2.06; Ru 0.01 6.26 -2.06; Ru -1.35 8.60 -2.06; Ru 5.43 1.56 -2.06; Ru 4.07 3.91 -2.06; Ru 2.72 6.26 -2.06; Ru 1.36 8.60 -2.06; Ru 8.14 1.56 -2.06; Ru 6.78 3.91 -2.06; Ru 5.43 6.26 -2.06; Ru 4.07 8.60 -2.06; Ru 1.36 0.78 0.00; Ru 0.00 3.13 0.00; Ru -1.35 5.48 0.00; Ru -2.71 7.82 0.00; Ru 4.07 0.78 0.00; Ru 2.71 3.13 0.00; Ru 1.36 5.48 0.00; Ru 0.00 7.82 0.00; Ru 6.78 0.78 0.00; Ru 5.42 3.13 0.00; Ru 4.07 5.48 0.00; Ru 2.71 7.82 0.00; Ru 9.49 0.78 0.00; Ru 8.13 3.13 0.00; Ru 6.78 5.48 0.00; Ru 5.42 7.82 0.00"}, "layers": [{"copies": 1, "per_nm²": 1.0, "each_further_copy_eV": {"rev-vdW-DF2": 2.09, "r²SCAN+rVV10": 2.3, "optB88-vdW": 2.14, "RPBE": 3.77, "range": "1.68 eV, 65% of their mean size (0.21 eV without RPBE)", "signs": "agree"}, "in_rev-vdW-DF2": {"copies_by_their_bonds": {"C to 1 Ru (×3)": 1}, "bonds_to_the_slab_Å": {"C–Ru": "2.16"}, "mean_bader_charge_e": -0.4, "work_function_eV": 4.72, "largest_move_of_a_slab_atom_Å": 0.04, "structure_Å": "C 5.43 7.94 2.19; C 5.42 9.39 2.18; C 6.68 10.12 2.19; C 4.16 10.11 2.19"}}, {"copies": 2, "per_nm²": 2.0, "each_further_copy_eV": {"rev-vdW-DF2": 2.42, "r²SCAN+rVV10": 2.65, "optB88-vdW": 2.43, "RPBE": 4.11, "range": "1.69 eV, 58% of their mean size (0.23 eV without RPBE)", "signs": "agree"}, "mean_of_all_copies_eV": {"rev-vdW-DF2": 2.26, "r²SCAN+rVV10": 2.47, "optB88-vdW": 2.28, "RPBE": 3.94}, "in_rev-vdW-DF2": {"copies_by_their_bonds": {"C to 1 Ru (×3)": 2}, "bonds_to_the_slab_Å": {"C–Ru": "2.17"}, "to_the_nearest_other_copy_Å": "4.73", "mean_bader_charge_e": -0.46, "work_function_eV": 4.29, "largest_move_of_a_slab_atom_Å": 0.05, "structure_Å": "C 2.80 7.90 2.21; C 4.07 8.60 2.20; C 4.10 10.06 2.21; C 5.32 7.85 2.21; C 4.11 0.90 2.19; C 4.06 2.35 2.18; C 2.78 3.03 2.19; C 5.30 3.12 2.19"}}, {"copies": 3, "per_nm²": 2.9, "each_further_copy_eV": {"rev-vdW-DF2": 2.52, "r²SCAN+rVV10": 2.73, "optB88-vdW": 2.6, "RPBE": 4.61, "range": "2.09 eV, 67% of their mean size (0.21 eV without RPBE)", "signs": "agree"}, "mean_of_all_copies_eV": {"rev-vdW-DF2": 2.34, "r²SCAN+rVV10": 2.56, "optB88-vdW": 2.39, "RPBE": 4.16}, "in_rev-vdW-DF2": {"copies_by_their_bonds": {"C to 1 Ru (×3)": 2, "C to 1 Ru (×4)": 1}, "bonds_to_the_slab_Å": {"C–Ru": "2.16 to 2.23"}, "to_the_nearest_other_copy_Å": "3.13 to 3.68", "mean_bader_charge_e": -0.52, "work_function_eV": 4.04, "largest_move_of_a_slab_atom_Å": 0.08, "structure_Å": "C -1.34 6.31 2.08; C -1.38 4.87 2.07; C -2.68 4.18 2.00; C -0.14 4.08 2.06; C 2.80 7.83 2.22; C 4.06 8.54 2.19; C 4.07 10.00 2.20; C 5.32 7.82 2.22; C 5.30 2.91 2.18; C 4.05 2.19 2.18; C 2.80 2.93 2.18; C 4.04 0.75 2.19"}}, {"copies": 4, "per_nm²": 3.9, "each_further_copy_eV": {"rev-vdW-DF2": 3.25, "r²SCAN+rVV10": 3.32, "optB88-vdW": 3.38, "RPBE": 5.93, "range": "2.68 eV, 68% of their mean size (0.13 eV without RPBE)", "signs": "agree"}, "mean_of_all_copies_eV": {"rev-vdW-DF2": 2.57, "r²SCAN+rVV10": 2.75, "optB88-vdW": 2.64, "RPBE": 4.61}, "in_rev-vdW-DF2": {"copies_by_their_bonds": {"C to 1 Ru (×3)": 4}, "bonds_to_the_slab_Å": {"C–Ru": "2.16"}, "to_the_nearest_other_copy_Å": "3.18", "mean_bader_charge_e": -0.52, "work_function_eV": 4.02, "largest_move_of_a_slab_atom_Å": 0.07, "structure_Å": "C 5.88 8.02 2.13; C 5.41 9.37 2.12; C 6.35 10.46 2.13; C 4.00 9.64 2.13; C 0.46 8.02 2.13; C -0.01 9.37 2.12; C 0.93 10.46 2.13; C -1.42 9.64 2.13; C 8.60 3.32 2.13; C 8.12 4.68 2.12; C 9.06 5.77 2.13; C 6.71 4.95 2.13; C 3.17 3.32 2.13; C 2.70 4.68 2.12; C 3.64 5.77 2.13; C 1.29 4.95 2.13"}}, {"copies": 5, "per_nm²": 4.9, "each_further_copy_eV": {"rev-vdW-DF2": 8.45, "r²SCAN+rVV10": 9.29, "optB88-vdW": 8.26, "RPBE": 9.75, "range": "1.49 eV, 17% of their mean size (1.03 eV without RPBE)", "signs": "agree"}, "mean_of_all_copies_eV": {"rev-vdW-DF2": 3.75, "r²SCAN+rVV10": 4.06, "optB88-vdW": 3.76, "RPBE": 5.64}, "in_rev-vdW-DF2": {"copies_by_their_bonds": {"C to 1 Ru (×2)": 2, "C to 1 Ru; C to 2 Ru; H to 1 Ru": 1, "C to 1 Ru (×4)": 1, "C to 2 Ru (×2); H to 1 Ru (×2)": 1}, "bonds_to_the_slab_Å": {"C–Ru": "2.14 to 2.42", "H–Ru": "1.84 to 1.90"}, "to_the_nearest_other_copy_Å": "3.00 to 3.12", "mean_bader_charge_e": -0.46, "work_function_eV": 4.46, "largest_move_of_a_slab_atom_Å": 0.1, "structure_Å": "C -1.02 9.98 2.21; C -0.90 8.64 2.82; C -1.59 8.30 3.93; C 0.17 7.82 2.20; C -0.26 3.11 2.21; C -0.58 4.43 2.81; C -1.69 5.19 2.19; C 0.09 4.86 3.90; C 0.49 -1.36 3.91; C 0.97 -1.05 2.69; C 1.12 0.36 2.22; C 1.45 -2.07 1.74; C 3.79 5.88 2.19; C 3.91 4.46 2.13; C 5.18 3.78 2.14; C 2.69 3.67 2.09; C 8.91 -0.25 1.83; C 8.13 0.72 2.64; C 7.44 1.79 1.89; C 8.02 0.60 3.98"}}, {"copies": 6, "per_nm²": 5.9, "each_further_copy_eV": {"rev-vdW-DF2": 7.92, "r²SCAN+rVV10": 8.49, "optB88-vdW": 7.91, "RPBE": 10.23, "range": "2.32 eV, 27% of their mean size (0.58 eV without RPBE)", "signs": "agree"}, "mean_of_all_copies_eV": {"rev-vdW-DF2": 4.44, "r²SCAN+rVV10": 4.8, "optB88-vdW": 4.45, "RPBE": 6.4}, "in_rev-vdW-DF2": {"copies_by_their_bonds": {"C to 1 Ru (×2)": 3, "C to 1 Ru; C to 2 Ru; H to 1 Ru": 3}, "bonds_to_the_slab_Å": {"C–Ru": "2.12 to 2.52", "H–Ru": "1.86 to 1.93"}, "to_the_nearest_other_copy_Å": "2.82 to 2.92", "mean_bader_charge_e": -0.41, "work_function_eV": 4.49, "largest_move_of_a_slab_atom_Å": 0.09, "structure_Å": "C 1.67 1.09 2.19; C 2.82 0.57 2.90; C 2.78 0.03 4.15; C 4.05 0.81 2.16; C 5.77 3.92 1.97; C 4.51 3.77 2.72; C 3.36 4.20 1.90; C 4.40 3.38 4.01; C -0.70 5.03 3.86; C -0.90 4.36 2.70; C 0.06 3.40 2.17; C -2.11 4.43 1.86; C -0.14 7.53 2.14; C 1.17 7.55 2.77; C 2.14 6.85 1.94; C 1.45 8.04 4.00; C 6.89 1.20 2.14; C 8.16 1.36 2.82; C 8.32 2.06 3.97; C 9.20 0.55 2.20; C 7.81 7.16 2.07; C 6.57 6.92 2.79; C 5.43 7.59 2.18; C 6.49 6.24 3.96"}}], "denser_layers": "The search stopped once further copies bound over 3.5 eV more weakly than a lone one on PET-MAD. Beyond 4 in the cell further copies bind over 3.5 eV more weakly than a lone one in rev-vdW-DF2, so those rows are forced packings. A real layer may saturate well before that.", "unevenness": "In rev-vdW-DF2 these counts lie above patches of a thinner and a denser layer: 5 (0.27 eV a cell). Either the copies gather into islands, or the cell or the search missed a lower arrangement.", "whether_the_methods_agree_on_further_copies": {"margin_eV": 0.05, "on_each_member's_sign": {"agree": 6, "disagree": 0}, "on_each_pair's_order": {"agree": 14, "disagree": 1}}, "run_times": ["a search for a fragment's layers with the learned potential PET-MAD (124 atoms): 1,843 s on 16 vCPUs (AMD EPYC).", "anneals by molecular dynamics, and relaxations with a learned potential, and not DFT, 6 runs (74 to 124 atoms): 72 to 122 s each on one shared H100.", "relaxations with a learned potential, and not DFT, 6 runs (74 to 124 atoms): 1 to 2 s each on one shared H100.", "rev-vdW-DF2 relaxation of a slab in our DFT code, 22 runs (64 to 124 atoms): 29 to 191 s each on 16 vCPUs (AMD EPYC).", "rev-vdW-DF2 single point on a slab in our DFT code, with a search for lower electronic states, 8 runs (64 to 124 atoms): 18 to 378 s each on 16 vCPUs (AMD EPYC).", "r²SCAN+rVV10 single point on a slab in our DFT code, with a search for lower electronic states, 7 runs (64 to 124 atoms): 115 to 140 s each on 16 vCPUs (AMD EPYC).", "optB88-vdW single point on a slab in our DFT code, with a search for lower electronic states, 7 runs (64 to 124 atoms): 35 to 85 s each on 16 vCPUs (AMD EPYC).", "RPBE single point on a slab in our DFT code, with a search for lower electronic states, 7 runs (64 to 124 atoms): 31 to 41 s each on 16 vCPUs (AMD EPYC)."]}